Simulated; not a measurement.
{"step": "Al(CH3)2Cl* → Al(CH3)2* + Cl*", "covered_by": "iPr-dad*, 2 in the cell, or 1.2 a nm²", "abbreviations": {"iPr-dad": "1,4-diisopropyl-1,4-diazabutadiene, C8H16N2"}, "face": "NiAl(110)", "about": "Part of a network of reactions for the thermal atomic layer deposition of NiAl on itself. The slab was cut from the crystal at rev-vdW-DF2's lattice (a = 2.881 Å), and is 6.2 Å thick, with its lowest 50% of atoms held and Al and Ni outermost. In rev-vdW-DF2 it had the lowest surface energy of 8 endings of 5 low-index faces that aren't polar, each in its smallest cell, at chemical potentials midway between those of the film's equilibria with its two neighbouring solids. In rev-vdW-DF2's tests of this slab with Cl, CO and an adatom, a finer k-mesh than the energies' moved an energy of adsorption by up to 0.02 eV (1.2%), a wider cell (where the site was the same) by 0.01 eV (1.1%), and more held layers by 0.04 eV (2.9%), where the percentages are of those energies' mean size.", "method": "Plane-wave PAW DFT in our DFT code. rev-vdW-DF2 made the structures and vibrations, from starts that learned potentials proposed, and r²SCAN+rVV10, optB88-vdW and RPBE are single points on those structures. optB88-vdW is close kin to rev-vdW-DF2, so their agreement shows little. RPBE has no dispersion, so it binds large fragments too weakly, to the slab and to each other. A star marks what is adsorbed. Energies are electronic, with no zero-point energy unless they say so. PET-MAD ran with D3 dispersion. The slab is Al56Ni56, with its lowest 56 atoms held, in a cell of 1.64 nm² by 25 Å, with a dipole correction. Its k-mesh is 2×2 shifted for structures and 3×3 for energies, which are extrapolated from a Gaussian smearing of 0.2 eV. Each energy had a search for lower electronic states. rev-vdW-DF2's also tested for a magnet, and the other methods have spin only where it found one. In a bond or a structure the slab's atoms are marked (s) and the layer's (l), and z is from the slab's highest atom under the layer alone. Atoms count as bonded within 1.22 times the sum of their covalent radii plus 0.1 Å, and hollows of different stacking aren't told apart. Wavenumbers are with the slab held still, so by the reduced mass the stretch of a bond to one of its atoms is too low, by up to about half where that atom is much the lighter. The layer is held still too, so the stretch of a heavy atom's bond to one of its light atoms can be several times too low. The layer's copies are spectators, and whatever the equation names is added to them. Every structure has that same count, which stay whole on the slab but are arranged anew, and its energy is taken against the layer alone, as its own search arranged it, which needn't be the lowest way. What is added can squeeze the spectators into the rest of a small cell, which can cost more than on a wide face at this coverage. Only a metal atom that is added, bare or in a complex, may bond to spectators, and not if one of its ligands is their like. Any other bond to one counts as another species, and so as another step. Whether such a layer would form, or last at a process's temperature, isn't tested here. Each reactant and product is at its lowest found, in a cell of its own with the whole layer. But Al(CH3)2Cl* was sought by landing the free molecule, so a lower form may lie behind a barrier. A path may pass through such a form, and the values still count from the given one.", "the_layer_alone_in_rev-vdW-DF2": {"copies_by_their_bonds": {"C to 1 Ni; N to 1 Al; N to 1 Al and 1 Ni": 2}}, "search": "The learned potential PET-MAD began 18 scans and 40 guesses with the bonds half made, tried tops in 64 further arrangements of the spectators, and refined the lowest. DFT tried 3 of its lowest paths, and a lower one may exist. Moves between sites, of the spectators too, are taken to be faster than the step.", "known_errors": ["Against 15 barriers of small molecules on Ru, Rh, Ir and NiAl, derived from measurements (three are those of functionals that match molecular beams, one of them RPBE), the mean absolute error was 0.41 eV (46% of the mean size) in rev-vdW-DF2, 0.50 (55%) in r²SCAN+rVV10, 0.35 (39%) in optB88-vdW and 0.16 (18%) in RPBE. On average rev-vdW-DF2 put the 7 from the gas 0.56 eV (77%) too low, the 5 splittings on the surface 0.29 eV (31%) too low and the 3 recombinations 0.28 eV (22%) too high. In rev-vdW-DF2, 29 differences between them of over 0.2 eV (0.87 on average) were 58% off, and 86% had the right sign. So rev-vdW-DF2 missed our pass mark (0.2 eV and 25%, with differences under 50% off and 85% right in sign). RPBE met it. Trends between faces are barely tested. No measured case had a halogen, a precursor or a large ligand, or was on Mo or a silicide.", "In all 26 whole reactions that were checked against tabulated enthalpies (of metal halides, carbonyls and RuO₄), all four methods put the way from the gaseous precursor to the film too far uphill, by a mean 1.6 to 1.9 eV a molecule (47% to 57% of the mean size). Their spread doesn't show this error, and how it's shared among the steps is unknown.", "That check is of clean faces. Among spectators only two values were checked, water's binding among O on Ru and CO's barrier to burning among O on Rh (with 0.44 of a layer, against the measured 0.5), and the mean absolute error was 0.18 eV (20% of the mean size) in rev-vdW-DF2, 0.33 (37%) in r²SCAN+rVV10, 0.18 (21%) in optB88-vdW and 0.27 (30%) in RPBE. These are too few for a pass.", "A lower arrangement may exist. A fragment that is no step's reactant has seldom had such a start.", "Of 161 random states and tops on covered faces, a search twice as long from another seed found one lower by over 0.1 eV for 29 (18%), by 1.12 eV at most, and only a higher one for 25. It found one for 1 of the 2 that had none.", "In 14 random cases with no spin in the narrower cells, VASP's r²SCAN+rVV10 gave the saddles' heights over their two ends within 0.008 eV of this program's on average (1.0% of their mean size), and 0.04 eV at worst."], "outcome": "The top is a saddle that was converged on DFT's forces, with a negative curvature along its mode. DFT relaxations from its two sides gave the structures before and after it. Those could stop at 0.05 eV/Å, so either may be a shelf and no true minimum.", "top_above_the_reactants_eV": {"covered": {"rev-vdW-DF2": 0.17, "r²SCAN+rVV10": 0.13, "optB88-vdW": 0.2, "RPBE": 0.19, "range": "0.07 eV, 41% of their mean size (0.07 eV without RPBE)"}, "clean": {"rev-vdW-DF2": 0.21, "r²SCAN+rVV10": 0.13, "optB88-vdW": 0.27, "RPBE": 0.31}}, "top_above_the_free_molecule_eV": {"covered": {"rev-vdW-DF2": -1.21, "r²SCAN+rVV10": -1.39, "optB88-vdW": -1.31, "RPBE": 0.32, "range": "1.71 eV, 162% of their mean size (0.18 eV without RPBE)", "signs": "differ, but only by RPBE's"}, "clean": {"rev-vdW-DF2": -0.95, "r²SCAN+rVV10": -1.15, "optB88-vdW": -0.95, "RPBE": 0.05}}, "rise_of_the_top_from_the_clean_face_eV": {"rev-vdW-DF2": -0.26, "r²SCAN+rVV10": -0.24, "optB88-vdW": -0.37, "RPBE": 0.27, "range": "0.64 eV, 225% of their mean size (0.13 eV without RPBE)", "signs": "differ, but only by RPBE's"}, "entrance": "PET-MAD pressed the molecule through the layer onto the slab and lifted it off in several ways, and DFT relaxed only the highest point of the lowest one or two, with the height of its centre held and springs that keep its bonds from stretching far, which can raise it. A point whose layer then moved by over 0.8 Å is passed over, so the easiest way in may be lower. It lay 4.7 Å from the slab, and at -0.28 eV against the free molecule in rev-vdW-DF2. So no clear barrier over the gas was seen, but the potential may hide one further in. The layer moved by up to 0.7 Å in that relaxation, so a point further in may lie higher.", "rates": {"about": "By transition-state theory, at kT/h over the highest in free energy of the top and the two sides, with no tunnelling, diffusion or count of equivalent paths. Where two fragments meet, a constant is per site, and is to be multiplied by both coverages. The adsorbate's atoms vibrate harmonically on a rigid slab, with imaginary modes and those under 50 cm⁻¹ raised to that, which understates the entropy of what is loosely bound. They leave out the layer's own vibrations and the entropy of its arrangements. The products apart have no energy here, so no rise to them is counted.", "°C": [200, 300, 400], "forward": {"rev-vdW-DF2_zero_point_change_to_the_top_eV": -0.02, "rev-vdW-DF2_prefactor_over_the_top_at_300_°C_per_s": "6.9e+12", "log10_rate_constant_per_s": {"rev-vdW-DF2": [11.2, 11.5, 11.8], "r²SCAN+rVV10": [11.6, 11.8, 12.0], "optB88-vdW": [10.9, 11.3, 11.5], "RPBE": [11.0, 11.4, 11.6], "range": [0.7, 0.5, 0.5], "range_without_RPBE": [0.7, 0.5, 0.5]}}, "from_the_gas": {"about": "Of an ideal gas that is trapped at every collision, and then either leaves or takes this step, on 15 sites a nm². It assumes a free way to where the path begins, which may be a ready hole in the layer, so the real chance may be orders of magnitude lower.", "collisions_per_site_and_s_at_10_Pa": [8400.0, 7600.0, 7000.0], "log10_chance_per_collision_if_the_way_in_is_free": {"rev-vdW-DF2": [0.0, 0.0, 0.0], "r²SCAN+rVV10": [0.0, 0.0, 0.0], "optB88-vdW": [0.0, 0.0, 0.0], "RPBE": [-8.8, -8.0, -7.5], "range": [8.8, 8.0, 7.5], "range_without_RPBE": [0.0, 0.0, 0.0]}}}, "in_rev-vdW-DF2": {"apart": {"Al(CH3)2Cl*": "Al to 1 Al and 1 Ni; Cl to 1 Al", "Al(CH3)2*": "Al to 2 Al and 2 Ni"}, "along_the_path": {"before": {"eV_against_the_top_on_the_structures_mesh": -0.16, "parting_Al1–Cl10_Å": 2.39, "bonded": "Al to 1 Al and 1 Ni; Cl to 1 Al"}, "top": {"eV_against_the_top_on_the_structures_mesh": 0.0, "parting_Al1–Cl10_Å": 3.79, "bonded": "Al to 2 Al and 2 Ni; Cl to 1 Al"}, "after": {"eV_against_the_top_on_the_structures_mesh": -0.04, "parting_Al1–Cl10_Å": 4.79, "bonded": "Al to 2 Al and 2 Ni; Cl to 1 Al and 1 Ni"}}, "at_the_top": {"bonds_to_the_slab_Å": {"Al1–Ni(s)": [2.55, 2.56], "Al1–Al(s)": [2.92, 2.92], "Cl10–Al(s)": [2.32]}, "own_bonds_Å": {"Al1–C2": 2.0, "Al1–C6": 2.0}, "bader_charge_e": -0.34, "bader_charges_e": {"Al1": 1.91, "C2": -0.69, "C6": -0.7, "Cl10": -0.78}, "work_function_eV": {"the_layer_alone": 3.62, "with_it": 3.85}, "wavenumbers_cm-1": "35 58 70 75 82 118 141 144 156 167 209 222 545 565 570 611 631 721 1147 1154 1381 1388 1389 1401 2900 2902 2970 2972 2997 3000", "to_the_nearest_spectators_Å": ["H9–H(l) 2.67", "Cl10–H(l) 2.79"], "structure_Å": "Al1 0.00 0.00 1.82; C2 -0.45 1.54 3.01; H3 0.50 1.86 3.47; H4 -1.10 1.17 3.83; H5 -0.93 2.42 2.56; C6 0.46 -1.54 3.00; H7 0.92 -2.43 2.55; H8 -0.50 -1.86 3.46; H9 1.11 -1.19 3.82; Cl10 -3.66 -0.93 2.03; Al(s) -1.20 1.70 -0.22; Al(s) 1.21 -1.70 -0.22; Ni(s) 1.15 0.76 -0.33; Ni(s) -1.08 -0.74 -0.38; Al(s) -3.51 0.09 -0.05; H(l) 3.72 -1.76 3.81; H(l) -5.36 1.27 2.14"}}, "notes": ["Some of the clean face's values are from a cell of another width.", "In RPBE the reactant lies above the free molecule at this structure, so barriers and rates from that state mean little there."], "doubts": ["Some of these results are doubtful; see the notes after them."], "notes_on_the_results": {"doubts": ["On a rigid slab the saddle has no imaginary mode, so its lowest one is left out of the rates."]}, "run_times": ["a search for a fragment's layers with the learned potential PET-MAD (268 atoms): 5,467 s on 16 vCPUs (AMD EPYC).", "anneals by molecular dynamics, and relaxations with a learned potential, and not DFT (164 atoms): 91 s on one shared H100.", "relaxations with a learned potential, and not DFT (164 atoms): 1 s on one shared H100.", "rev-vdW-DF2 relaxation of a slab in our DFT code, 4 runs (164 atoms): 470 to 652 s each on 16 vCPUs (AMD EPYC).", "rev-vdW-DF2 single point on a slab in our DFT code, with a search for lower electronic states, 4 runs (164 to 174 atoms): 64 to 855 s each on 16 vCPUs (AMD EPYC, Intel Xeon).", "a search for a fragment's poses with the learned potential PET-MAD (122 atoms): 1,490 s on 16 vCPUs (Intel Xeon).", "a search for a step's saddles with the learned potential PET-MAD, 2 runs (122 to 174 atoms): 1,273 to 2,728 s each on 16 vCPUs (AMD EPYC, Intel Xeon).", "a search for a fragment's poses among spectators with the learned potential PET-MAD (174 atoms): 1,519 s on 16 vCPUs (AMD EPYC).", "rev-vdW-DF2 search for a saddle and its ends in our DFT code, with the learned potential PET-MAD choosing the steps (174 atoms): 1,462 s on 16 vCPUs (AMD EPYC).", "r²SCAN+rVV10 single point on a slab in our DFT code, with a search for lower electronic states, 2 runs (164 to 174 atoms): 257 to 267 s each on 16 vCPUs (AMD EPYC).", "optB88-vdW single point on a slab in our DFT code, with a search for lower electronic states, 2 runs (164 to 174 atoms): 161 to 253 s each on 16 vCPUs (Intel Xeon).", "RPBE single point on a slab in our DFT code, with a search for lower electronic states, 2 runs (164 to 174 atoms): 84 to 100 s each on 16 vCPUs (AMD EPYC, Intel Xeon).", "rev-vdW-DF2 force constants of an adsorbate by finite differences in our DFT code, 2 runs (174 atoms): 2,953 to 2,963 s each on 16 vCPUs (Intel Xeon)."]}